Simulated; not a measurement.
{"material": "amorphous Hf₅₅Ba₃₉La₆ oxide", "family": "optical oxide films and glasses", "design": {"base": "Hf", "second": "Ba", "second_percent": 39, "third": "La", "third_percent": 6, "fourth": null, "fourth_percent": 0}, "nominal_atomic_percent": {"Ba": 15.12, "Hf": 21.32, "La": 2.33, "O": 61.24}, "method": "One cell of this glass, which learned potentials quenched from the melt and DFT then relaxed. One cell's values scatter about the glass's. Springs kept the hot anions from pairing. So fast a quench leaves more disorder than a real glass has, and the composition may really crystallise or unmix. VASP then calculated the cells in r²SCAN+rVV10 at one k-point, without spin. A cell counts as relaxed if no force is over 0.15 eV/Å. A learned potential proposes how the ions follow a strain or a field, and directions in which it slides are pinned. That can leave one cell's modulus a fifth too high. The moduli are Voigt's averages, an upper bound. Neighbours are counted within 1.32 times the cation's usual distance to its three nearest anions, and their means are over the cations. The mean bond length averages each kind of bond's median. The formation energy is from the elements' crystals and molecules, whose runs had their own cutoff and k-meshes, with no correction. The electrons' responses are plain r²SCAN's. The spectrum is of independent electrons on a finer mesh, with the empty bands raised by HSE06's shift. Tauc's line is fitted where α is 30,000 to 200,000 per cm, and no gap is given where it ends well below the cells' lowest transitions. The index is at 633 nm, from ε∞ in a finite field, with that spectrum's dispersion.", "check_against_measurements": {"summary": "Against measurements on dense films and bulk glasses of oxides and oxynitrides, this method's mean error, and its root-mean-square error in a change, were: density 1% low and 5% (45 cases); Young's modulus 18% low and 21% (29 cases); index 1% high and 3% (34 cases); dielectric constant κ 3% low and 37% (76 cases); Tauc gap 13% low and 23% (31 cases, and 1 with no value). Over amorphous materials of all sorts, they were 1% high and 2% for 50 bond lengths, and 1% high and 13% for 53 coordination numbers. No formation energy or thermal conductivity was compared.", "properties": {"density": {"bar": "met", "least_change_taken_as_resolved": "12%"}, "Young's modulus": {"bar": "missed, with an error in a change of 21% (23% among films), against a bar of 11% and 64% for predicting no change", "least_change_taken_as_resolved": "26%"}, "refractive index": {"bar": "missed, with an error in a change of 4.1% among films, against a bar of 3.5% and 19% for predicting no change", "least_change_taken_as_resolved": "7%"}, "dielectric constant κ": {"bar": "missed, with an error in a change of 37% (45% among films), against a bar of 15% and 90% for predicting no change", "least_change_taken_as_resolved": "57%"}, "Tauc gap": {"bar": "missed, with an error in a change of 23%, against a bar of 9% and 39% for predicting no change", "least_change_taken_as_resolved": "26%"}, "mean bond length": {"bar": "missed, with an error in a change of 2.7% among films, against a bar of 2% and 22% for predicting no change", "least_change_taken_as_resolved": "4%"}, "mean coordination number": {"bar": "missed, with an error in a change of 13% (15% among films), against a bar of 10% and 69% for predicting no change", "least_change_taken_as_resolved": "17%"}}}, "atoms_in_the_cell": {"Ba": 15, "Hf": 22, "La": 2, "O": 62}, "density_g_per_cm3": 7.329, "youngs_modulus_gpa": 91.373, "mean_coordination": 6.41, "mean_bond_length_angstrom": 2.394, "formation_energy_ev_per_atom": -3.562, "bulk_modulus_gpa": 85.921, "shear_modulus_gpa": 34.539, "failures": [], "structure_from_the_learned_potential": {"cubic_cell_side_angstrom": 11.829, "positions_angstrom": {"Ba": [[0.111, 9.852, 2.285], [6.08, 3.387, 2.711], [8.903, 10.28, 7.001], [7.412, 1.296, 8.655], [9.417, 6.254, 2.494], [0.174, 8.298, 5.926], [9.192, 5.58, 8.405], [3.514, 6.766, 6.45], [3.23, 2.7, 7.777], [5.642, 0.412, 0.454], [4.315, 10.465, 7.665], [9.045, 0.364, 3.379], [2.009, 6.294, 2.02], [10.204, 7.872, 11.02], [2.714, 1.975, 3.612]], "Hf": [[3.066, 3.538, 0.091], [10.838, 3.087, 2.75], [8.546, 3.389, 11.451], [1.612, 9.091, 10.742], [5.718, 4.372, 9.987], [6.062, 10.603, 3.716], [0.442, 11.219, 8.685], [7.831, 9.292, 1.219], [1.213, 5.541, 9.206], [5.843, 7.297, 3.609], [5.856, 1.14, 5.516], [11.514, 4.2, 11.629], [11.379, 2.302, 8.549], [6.054, 6.213, 0.594], [3.922, 6.923, 9.926], [3.901, 9.286, 1.212], [0.539, 4.757, 5.704], [11.735, 0.186, 5.432], [3.101, 10.042, 4.352], [1.53, 0.676, 0.0], [6.336, 4.302, 6.117], [9.346, 3.146, 5.572]], "La": [[6.947, 8.786, 9.779], [9.951, 0.217, 11.193]], "O": [[10.326, 2.995, 10.255], [8.933, 2.969, 3.543], [3.269, 1.485, 0.655], [7.551, 7.469, 0.299], [7.188, 8.694, 3.264], [11.778, 1.655, 3.712], [8.542, 10.126, 11.365], [5.654, 4.37, 7.917], [0.631, 8.15, 0.337], [4.324, 5.368, 11.488], [9.574, 5.056, 0.176], [7.897, 1.464, 11.351], [10.236, 0.512, 8.866], [0.558, 5.992, 7.323], [4.756, 7.349, 1.898], [7.295, 11.003, 2.127], [2.02, 3.564, 5.617], [11.607, 10.019, 10.193], [11.274, 5.642, 10.096], [11.733, 0.078, 0.903], [5.718, 9.585, 0.365], [8.256, 4.874, 6.031], [2.461, 10.544, 0.235], [2.18, 10.422, 9.125], [6.706, 4.272, 0.205], [4.369, 10.743, 2.553], [3.529, 3.966, 1.933], [3.396, 8.14, 11.437], [0.709, 1.079, 7.302], [4.453, 11.448, 5.108], [10.695, 10.594, 4.524], [9.973, 1.223, 5.79], [6.842, 5.869, 2.483], [10.016, 2.523, 1.001], [5.598, 5.921, 5.091], [8.769, 8.11, 8.598], [11.667, 4.688, 1.826], [9.643, 8.7, 1.775], [5.988, 1.001, 3.424], [5.047, 3.03, 5.166], [6.053, 6.416, 10.213], [11.584, 10.505, 6.97], [5.194, 1.076, 7.381], [2.527, 8.865, 2.779], [4.736, 8.074, 8.576], [10.802, 4.304, 4.506], [1.637, 4.992, 11.316], [1.074, 2.678, 0.301], [10.664, 3.584, 7.131], [1.056, 3.535, 8.939], [4.449, 2.913, 10.429], [7.186, 11.316, 5.255], [1.618, 11.4, 4.413], [6.861, 10.646, 8.577], [4.937, 8.871, 4.526], [2.522, 9.039, 5.937], [0.754, 0.966, 10.023], [1.891, 7.503, 9.45], [1.161, 6.249, 4.607], [3.304, 5.346, 8.842], [7.646, 3.795, 9.658], [7.434, 2.432, 6.106]]}}, "structure_relaxed_by_dft": {"cubic_cell_side_angstrom": 11.802, "positions_angstrom": {"Ba": [[0.126, 9.809, 2.296], [6.109, 3.367, 2.697], [8.9, 10.281, 6.999], [7.38, 1.291, 8.641], [9.406, 6.231, 2.499], [0.16, 8.277, 5.927], [9.168, 5.559, 8.39], [3.494, 6.728, 6.431], [3.207, 2.687, 7.761], [5.632, 0.396, 0.464], [4.303, 10.435, 7.647], [9.077, 0.326, 3.348], [1.988, 6.293, 1.987], [10.178, 7.856, 11.002], [2.755, 1.973, 3.59]], "Hf": [[3.053, 3.532, 0.095], [10.837, 3.073, 2.721], [8.515, 3.388, 11.412], [1.607, 9.081, 10.719], [5.69, 4.367, 9.957], [6.066, 10.561, 3.724], [0.444, 11.209, 8.678], [7.815, 9.267, 1.217], [1.204, 5.532, 9.192], [5.83, 7.264, 3.612], [5.848, 1.131, 5.495], [11.472, 4.182, 11.588], [11.34, 2.305, 8.512], [6.031, 6.198, 0.595], [3.902, 6.908, 9.902], [3.888, 9.259, 1.217], [0.505, 4.753, 5.686], [11.736, 0.189, 5.431], [3.108, 10.014, 4.344], [1.516, 0.68, 0.027], [6.316, 4.277, 6.101], [9.32, 3.137, 5.528]], "La": [[6.922, 8.757, 9.755], [9.931, 0.229, 11.161]], "O": [[10.268, 3.002, 10.185], [8.913, 2.929, 3.5], [3.259, 1.485, 0.692], [7.534, 7.45, 0.29], [7.172, 8.672, 3.258], [11.784, 1.657, 3.708], [8.527, 10.119, 11.349], [5.624, 4.353, 7.894], [0.634, 8.123, 0.343], [4.303, 5.356, 11.45], [9.534, 5.053, 0.172], [7.865, 1.467, 11.353], [10.215, 0.501, 8.813], [0.554, 5.983, 7.306], [4.742, 7.329, 1.901], [7.283, 10.981, 2.128], [2.021, 3.6, 5.61], [11.576, 9.983, 10.159], [11.233, 5.642, 10.068], [11.689, 0.078, 0.933], [5.715, 9.548, 0.36], [8.242, 4.864, 5.999], [2.447, 10.523, 0.26], [2.198, 10.437, 9.15], [6.679, 4.258, 0.198], [4.37, 10.703, 2.561], [3.537, 3.974, 1.931], [3.384, 8.128, 11.411], [0.731, 1.09, 7.287], [4.454, 11.408, 5.106], [10.694, 10.559, 4.525], [9.965, 1.219, 5.763], [6.827, 5.848, 2.477], [10.027, 2.541, 0.948], [5.594, 5.904, 5.095], [8.756, 8.092, 8.576], [11.637, 4.685, 1.805], [9.63, 8.684, 1.792], [5.951, 0.987, 3.414], [5.034, 3.015, 5.144], [6.031, 6.399, 10.188], [11.584, 10.497, 6.954], [5.178, 1.081, 7.369], [2.53, 8.828, 2.778], [4.734, 8.044, 8.547], [10.76, 4.298, 4.452], [1.627, 4.985, 11.288], [1.071, 2.677, 0.321], [10.66, 3.595, 7.074], [1.036, 3.521, 8.956], [4.414, 2.901, 10.398], [7.191, 11.292, 5.245], [1.634, 11.379, 4.408], [6.827, 10.62, 8.569], [4.926, 8.834, 4.53], [2.519, 9.017, 5.936], [0.704, 0.973, 10.033], [1.878, 7.492, 9.429], [1.101, 6.257, 4.576], [3.29, 5.328, 8.82], [7.614, 3.777, 9.618], [7.423, 2.422, 6.087]]}}, "run_times": ["melt and quench on the learned potential PET-MAD-S 1.6 (with VASP's single points, to correct its pressure), 6 runs (98 to 103 atoms): 7,139 to 10,139 s each on 4 vCPUs (AMD EPYC).", "r²SCAN+rVV10 relaxation in VASP, 6 runs (98 to 103 atoms): 492 to 2,035 s each on 16 vCPUs (AMD EPYC, Intel Xeon).", "r²SCAN response to a field in VASP, 4 runs (98 atoms): 1,426 to 4,877 s each on 16 vCPUs (AMD EPYC, Intel Xeon).", "r²SCAN+rVV10 force constants in VASP, 4 runs (98 atoms): 925 to 1,430 s each on 16 vCPUs (AMD EPYC).", "r²SCAN+rVV10 elastic constants in VASP, 6 runs (98 to 103 atoms): 1,380 to 5,037 s each on 16 vCPUs (AMD EPYC).", "HSE06 levels in VASP, 4 runs (98 atoms): 413 to 526 s each on 16 vCPUs (AMD EPYC).", "r²SCAN optical spectrum in VASP, 4 runs (98 atoms): 828 to 1,921 s each on 16 vCPUs (AMD EPYC, Intel Xeon)."]}